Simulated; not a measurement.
{"formula": "Ni(NO3)2·6H2O", "space_group": "P-1", "property": "effective masses", "method": {"name": "r²SCAN+U+rVV10 without spin–orbit coupling or phonons, as the bare bands' conductivity masses, averaged over each edge's carriers at 300 K", "program": "The DFT code and BoltzTraP2 26.3.1"}, "notes": ["A carrier's mass is the harmonic mean over directions.", "The distance to the next band is the least at one k-point, among the states within 0.1 eV of the edge.", "The moments are held in their order, which a real crystal may have lost at 300 K. Another order, even of nearly the same energy, can halve or double a heavy mass.", "Values are capped at 50 mₑ. A heavier mass is only rough, and the interpolation's noise can make it far too light.", "These masses can depend strongly on the U, and with the same U two codes differed by a quarter in one of our tests. Real carriers in such a crystal may hop as small polarons, which are left out.", "Coordinates of k are in the reciprocal axes of the conventional cell.", "The remaining notes are on the crystal's structure and ground state.", "In our tests on oxides of divalent Mn or Ni, the gap in r²SCAN with a U was mostly too narrow, by up to 1.8 eV.", "r²SCAN+U+rVV10 can choose the wrong magnetic order, or give one to a crystal that really has none."], "caution": "Some of these results are doubtful; see the notes after them.", "values": {"electron_mass_mₑ": 12, "electron_masses_by_direction_mₑ": {"at 12° from the normal to the bc plane": 6.8, "at 3° from b": 9.2, "normal to the ab plane": "over 50"}, "electron_density_of_states_mass_mₑ": 8.0, "effective_density_of_conduction_states_at_300_K_per_cm3": 5.7e+20, "conduction_bottom_at": "zone-boundary point k = (0, 0.5, 0)", "distance_to_the_next_conduction_band_of_its_spin_eV": 0.15, "hole_mass_mₑ": 16, "hole_masses_by_direction_mₑ": {"at 3° from b": 6.2, "at 12° from the normal to the bc plane": 33, "normal to the ab plane": "over 50"}, "hole_density_of_states_mass_mₑ": 14, "effective_density_of_valence_states_at_300_K_per_cm3": 1.3e+21, "valence_top_at": "zone-boundary point k = (0, 0, 0.5)", "distance_to_the_next_valence_band_of_its_spin_eV": 0.01}, "structure": {"cell": {"a": 5.652, "b": 7.597, "c": 11.163, "alpha": 107.13, "beta": 97.64, "gamma": 100.55}, "sites": [["N", "2i", 0.0637, 0.2617, 0.3882], ["N", "2i", 0.2861, 0.0543, 0.1277], ["H", "2i", 0.0858, 0.7191, 0.3957], ["H", "2i", 0.1041, 0.8773, 0.3327], ["H", "2i", 0.1125, 0.1518, 0.887], ["H", "2i", 0.1876, 0.5995, 0.1921], ["H", "2i", 0.2433, 0.4007, 0.1328], ["H", "2i", 0.2731, 0.566, 0.9857], ["H", "2i", 0.2987, 0.6009, 0.6342], ["H", "2i", 0.3405, 0.691, 0.8997], ["H", "2i", 0.3247, 0.013, 0.6211], ["H", "2i", 0.3585, 0.0825, 0.8707], ["H", "2i", 0.3602, 0.1523, 0.5445], ["H", "2i", 0.5537, 0.5472, 0.6377], ["Ni", "2i", 0.3379, 0.3546, 0.7667], ["O", "2i", 0.036, 0.743, 0.3164], ["O", "2i", 0.1501, 0.7782, 0.5891], ["O", "2i", 0.1332, 0.4129, 0.3685], ["O", "2i", 0.1453, 0.1611, 0.1223], ["O", "2i", 0.2044, 0.888, 0.1234], ["O", "2i", 0.2014, 0.1496, 0.3868], ["O", "2i", 0.2477, 0.5675, 0.8975], ["O", "2i", 0.2842, 0.192, 0.8797], ["O", "2i", 0.2982, 0.5364, 0.1441], ["O", "2i", 0.3809, 0.5003, 0.6395], ["O", "2i", 0.4194, 0.1376, 0.6263], ["O", "2i", 0.485, 0.8881, 0.8616]], "relaxed_in": "r²SCAN+U+rVV10 (U = 2.4 eV on Ni)", "starting_structure": "a measured one from the Crystallography Open Database"}, "ground_state": {"method": "r²SCAN+U+rVV10", "program": "dft", "energy_above_hull_meV_per_atom": 0, "magnetic_order": "antiferromagnetic", "kind_of_order_is_decided_in_this_method": false}, "notes_on_the_results": {"notes": ["Electrons, whose edge lies at the zone-boundary point k = (0, 0.5, 0): 6.79 mₑ at 12° from the normal to the bc plane, 9.19 at 3° from b and 930 normal to the ab plane, with a harmonic mean of 11.7. Their density-of-states mass, with all bands and valleys, is 8.03 mₑ. At the edge's own wavevector, the next band of its spin lies 0.34 eV higher. Among the states within 0.1 eV of the edge, that vertical distance falls to about 0.15 eV.", "Holes, whose edge lies at the zone-boundary point k = (0, 0, 0.5): 6.18 mₑ at 3° from b, 33.0 at 12° from the normal to the bc plane and 8500 normal to the ab plane, with a harmonic mean of 15.6. Their density-of-states mass, with all bands and valleys, is 13.8 mₑ. At the edge's own wavevector, the next band of its spin lies 0.02 eV lower. Among the states within 0.1 eV of the edge, that vertical distance falls to about 0.01 eV.", "The remaining notes are on the crystal's structure and ground state.", "Its volume ends 8% smaller than in the measured structure from which it began. The calculation leaves out thermal and zero-point expansion.", "The magnetic order is undecided, since the lowest states are too close to rank with confidence."], "on_the_method": {"known_error": "We have no test on magnets or on crystals of molecules or on bands as narrow as its electrons' and holes', whose masses depend strongly on the functional and the U, and whose real carriers often hop as small polarons."}}, "run_times": {"this_property": ["r²SCAN+U+rVV10 single point with band energies, 4 runs (54 atoms, 105 k-points, spin-polarised): from 2.6 min (bands at 320 k-points) to 4.2 min (bands at 273 k-points) on 16 vCPUs, summing to 13 min.", "BoltzTraP2, band interpolation and Boltzmann transport (54 atoms, 14 bands, 304 irreducible k-points): 5 s on 4 vCPUs (AMD EPYC).", "Together these used 3.4 vCPU-hours."]}}